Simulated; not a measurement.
{"formula": "Sn2GeSe3", "space_group": "Immm", "property": "phonon spectrum", "method": {"name": "harmonic phonons by finite displacements in r²SCAN+rVV10", "program": "Our DFT code for the forces and phonopy 4.13 for the interpolation, with our own scripts for the force constants and sums", "known_error": "In our tests of r²SCAN, 11 of 136 crystals with a measured structure had an imaginary mode, and in 7 crystals whose lowest mode was at 20i to 73i cm⁻¹, VASP's lay within 9 cm⁻¹ of it."}, "notes": ["The force constants are from frozen waves at 5 distinct wavevectors, on a superlattice that is at least 8 Å across.", "The electrons are smeared by 0.15 eV, which weakens any anomaly that comes from the Fermi surface.", "The zone's boundary is listed only where a wave doubles the cell.", "The dispersion's lines are in the reciprocal axes of the conventional cell, and run from Γ up to the wave that doubles the primitive cell. A point with * is interpolated, which is least sure for the lowest branches, and can make a real mode imaginary. On a superlattice under 10 Å across, a low mode with * can be off by half or more, as one was in our test of HfVGe.", "A negative frequency is an imaginary one.", "Wavevectors q are in the reciprocal axes of the conventional cell.", "The values leave out spin–orbit coupling.", "The remaining notes are on the crystal's structure and ground state.", "The ground state's two gaps alone don't show whether spin–orbit coupling has inverted the bands."], "caution": "Some of these results are doubtful; see the notes after them.", "values": {"has_imaginary_modes": null, "highest_frequency_cm-1": 177, "optical_frequencies_at_gamma_cm-1": null, "frequencies_at_zone_boundary_cm-1": null, "dispersion_cm-1": null, "density_of_states": null, "mean_frequency_cm-1": null, "zero_point_energy_meV_per_atom": null, "vibrational_entropy_J_per_K_mol_atoms": null, "isochoric_heat_capacity_J_per_K_mol_atoms": null}, "structure": {"cell": {"a": 4.129, "b": 5.872, "c": 12.451}, "sites": [["Sn", "4i", 0, 0, 0.332], ["Ge", "2a", 0, 0, 0], ["Se", "2d", 0.5, 0, 0.5], ["Se", "4j", 0.5, 0, 0.1558]], "relaxed_in": "r²SCAN+rVV10", "starting_structure": "a calculated one from the Alexandria database"}, "ground_state": {"method": "r²SCAN+rVV10", "program": "our DFT code", "energy_above_hull_meV_per_atom": 67, "magnetic_order": "none"}, "notes_on_the_results": {"notes": ["The imaginary modes weren't calculated again with more k-points, although too few can make one where the bands are steep.", "It isn't settled whether any mode is imaginary. The lowest calculated mode is 93i cm⁻¹ at Γ. It has 50% of its kinetic energy on Ge and 48% on Se, and moves the atoms mostly along b. Ge moves furthest.", "This metal's bands cross so steeply that the k-mesh of its ground state shows a gap. In our test on such a metal, KMo₃Se₃, a strongly imaginary mode vanished with three times the k-points along its chains, so only the highest frequency counts as a value.", "The sums over the modes don't count as values, since they need every mode to be real, which is in doubt. With every imaginary mode, which is 4.7% of all, taken as a real one of the same size, the sums over the zone give a mean frequency of 90 cm⁻¹, a zero-point energy of 16.8 meV per atom, and at 298 K an entropy of 48.2 and a heat capacity of 24.5 J/(K·mol of atoms).", "It's calculated as a metal, without LO–TO splitting, so if the real crystal has a gap, the top of each band of modes may be too low.", "The remaining notes are on the crystal's structure and ground state.", "The ground state's bands, in r²SCAN+rVV10, touch or overlap only slightly, and that functional can close a real gap."]}, "run_times": {"this_property": ["Our DFT code, r²SCAN+rVV10 single point (6 atoms, 576 k-points): 22 s on 4 vCPUs (AMD EPYC).", "Our DFT code, r²SCAN+rVV10 single point, 31 runs: from 18 s (6 atoms, 576 k-points) to 50 s (12 atoms, 288 k-points) on 16 vCPUs (AMD EPYC), summing to 17 min.", "phonopy, phonon spectrum and thermal properties from given force constants (6 atoms): 1 s on 4 vCPUs (Intel Xeon).", "phonopy, phonon density of states from given force constants (6 atoms): 1 s on 4 vCPUs (Intel Xeon).", "phonopy, phonon dispersion from given force constants (6 atoms): 1 s on 4 vCPUs (Intel Xeon).", "Together these used 4.6 vCPU-hours."]}}